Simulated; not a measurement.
{"formula": "Mn2Am3Sb3O14", "space_group": "R-3m", "property": "Mössbauer parameters", "of": {"nucleus": "121Sb"}, "method": {"name": "r²SCAN", "program": "dft", "known_error": "In our tests its isomer shifts missed 16 measured ones by 0.5 mm/s on average, and its quadrupole couplings missed 83 measured ones of various elements, three of them Sb's, by 10% in the median."}, "notes": ["The parameters are for atoms at rest. Velocities are for the γ ray of 37.13 keV. They are calculated without the U, on the structure and in the magnetic order that r²SCAN+U gave. The coupling is eQVzz, for the ground level's tabulated quadrupole moment Q of −543 mb (Stone, IAEA, INDC(NDS)-0833, 2021).", "The hyperfine field rests on the calculated magnetic order, leaves out its orbital and dipolar parts, and isn't given as a value. At Sb in Pd₂MnSb it was 15% too large (Phys. Rev. C 13, OSTI 7362589).", "The isomer shift is against InSb, from the density at the nucleus by a straight line that is fitted to the measured shifts of 16 sites. In our tests that line put InSb itself at +0.47 mm/s, and not at zero. How well it ranks similar crystals hasn't been tested.", "Spin–orbit coupling is left out, which can move the gradients at and beside Am and Sb. In our tests it moved some heavy elements' by next to nothing, and Bi's in Bi₂Se₃ by over half.", "The gradients are those of the magnetic state, whose order, uneven filling of the orbitals or slight distortion can give a site a gradient or an asymmetry that the structure's symmetry forbids.", "The remaining notes are on the crystal's structure and ground state.", "Nearly all the compounds of Am from which the hull is built are copies of like elements' compounds, so a missing competing phase is likelier than usual.", "A partly filled 5f shell has several states in r²SCAN, and a calculation can end in one that is up to 0.1 eV per atom above the lowest, with another gap and another ranking of the magnetic orders. In our tests against measurement, r²SCAN bound trivalent americium too weakly, by about 0.8 eV for each Am atom, and tetravalent by 0.4. So it can make americium divalent where it really isn't.", "The ground state's moments on americium are the spins alone, without the orbital moments that spin–orbit coupling brings. In trivalent americium, the usual kind, the orbital moment cancels the spin, so americium may really have no moment.", "r²SCAN puts the filled 5f levels of americium too high and the empty ones too low, so the real gap may be much wider than r²SCAN's, as it was by 1.5 to 2 eV in our tests of three dioxides.", "The ground state's two gaps alone don't show whether spin–orbit coupling has inverted the bands.", "With spin–orbit coupling a gap in r²SCAN+U is usually too narrow, unless the bands are inverted, so it needn't be nearer the real one than the gap without.", "r²SCAN+U can choose the wrong magnetic order, or give one to a crystal that really has none."], "structure": {"cell": {"a": 7.484, "c": 17.581}, "sites": [["Mn", "3a", 0, 0, 0], ["Mn", "3b", 0, 0, 0.5], ["Am", "9d", 0.5, 0, 0.5], ["Sb", "9e", 0.5, 0, 0], ["O", "6c", 0, 0, 0.1158], ["O", "18h", 0.133, 0.867, 0.6854], ["O", "18h", 0.1491, 0.8509, 0.4433]], "relaxed_in": "r²SCAN+U (U = 1.7 eV on Mn)", "starting_structure": "a guess, made by putting other elements into another crystal's structure, with its cell estimated from like compounds, by learned potentials and a fit to DFT's volumes"}, "values": {"sites": {"Sb": {"isomer_shift_mm_per_s": 7.82, "quadrupole_coupling_mm_per_s": 6.13, "Vzz_1e21_V_per_m2": -14.0, "asymmetry": 0.13, "Vzz_axis": "along c (towards a neighbouring O)", "contact_hyperfine_field_T": null}}}, "ground_state": {"method": "r²SCAN+U", "program": "dft", "energy_above_hull_meV_per_atom": 0, "magnetic_order": "ferrimagnetic"}, "notes_on_the_results": {"notes": ["At Sb the calculation gives a contact hyperfine field of +37.7 T, counted as positive along the crystal's net spin moment.", "By Löwdin's projections, Sb's valence shell holds 0.98 s and 1.76 p electrons, of which the p orbital along the axis of Vzz holds 0.59 electrons, and the two across it 0.58 each on average. These counts move charge from anions to cations, so they compare only between sites with like neighbours, and to about 0.03 electron. In our tests an imbalance of under 0.2 electron followed the gradient poorly. In a few test crystals an s electron was worth about −19 mm/s of shift, and a p electron +1."]}, "run_times": {"this_property": ["r²SCAN single point (22 atoms, 50 k-points, spin-polarised): 85 s on 4 vCPUs (Intel Xeon).", "r²SCAN single point, 2 runs (22 atoms, 5×5×5 k-mesh, spin-polarised): 47 to 53 s each on 16 vCPUs (Intel Xeon).", "r²SCAN single point with electric field gradients (22 atoms, 5×5×5 k-mesh, spin-polarised): 40 s on 16 vCPUs (Intel Xeon).", "Together these used 43 vCPU-minutes."]}}